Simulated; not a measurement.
{"formula": "Ir2FeGa", "space_group": "I4/mmm", "property": "optical response and colour of a metal", "method": {"name": "r²SCAN", "program": "dft", "known_error": "In our tests on 21 metals, its reflectance near 633 nm missed the measured one by 4 percentage points in the median, but by 19 to 28 in copper, TiN and AuAl₂, and in an earlier test by 38 in VN."}, "notes": ["The spectrum is that of independent particles, without local fields or spin–orbit coupling. The free electrons' damping isn't calculated, but taken as 0.1 eV. The transitions between bands are smeared by 0.1 eV, and their lifetimes, which would smooth peaks and dips, are left out.", "A reflectance is a flat surface's at normal incidence, and the colour is that of its mirror reflection in daylight. They and ε are means over polarisations. The film is free-standing and has that mean ε, and the sunlight is AM1.5G. The sphere is far smaller than the wavelength, and a value for a range is a mean over photon energy.", "These are the figures of the magnetic order that is given, and can change much with that order. The plasma energy and colour can be far off if the moments are false.", "The lowest plasmon is taken as the first energy at which ε₁ rises through zero with an ε₂ under 2, or under 5 if that zero is sharp. The strongest peak of energy loss can lie far higher. Over 8 eV ε₁ often grazes zero, so the plasmon can be many eV wide, and another zero could have counted. Its energy hasn't been tested against measurement.", "The remaining notes are on the crystal's structure and ground state.", "r²SCAN can give a metal moments that are too large, or that the real one lacks, and can choose the wrong order."], "structure": {"cell": {"a": 4.204, "c": 6.205}, "sites": [["Ir", "4d", 0, 0.5, 0.25], ["Fe", "2a", 0, 0, 0], ["Ga", "2b", 0, 0, 0.5]], "relaxed_in": "r²SCAN", "starting_structure": "a calculated one from the Open Quantum Materials Database"}, "values": {"unscreened_plasma_energy_of_free_electrons_eV": 4.67, "least_unscreened_plasma_energy_over_polarisations_eV": 4.37, "polarisation_of_plasmon_and_onset": "along c", "lowest_plasmon_eV": 20.39, "interband_onset_eV": null, "reflectance_percent": {"450 nm": 56, "550 nm": 54, "633 nm": 53, "650 nm": 52}, "permittivity_at_633_nm": {"ε1": 16, "ε2": 25}, "interband_ε2": {"0.5 eV": 13, "0.75 eV": 12, "1 eV": 13, "1.25 eV": 15, "1.5 eV": 16, "2 eV": 26, "3 eV": 23, "5 eV": 8.7}, "colour_CIELAB": {"L*": 78, "a*": 1, "b*": -2, "C*": 2}, "sunlight_absorbed_by_an_opaque_piece_percent": 47, "daylight_through_a_10_nm_film_percent": 16, "width_of_hyperbolic_range_eV": 0.0, "absorption_of_a_small_sphere_in_water_um2_per_um3": {"400 to 700 nm": 8.6, "700 to 1350 nm": 4.3}, "mean_interband_ε2_from_800_to_2500_nm": 14}, "ground_state": {"method": "r²SCAN", "program": "dft", "energy_above_hull_meV_per_atom": 0, "magnetic_order": "ferromagnetic"}, "notes_on_the_results": {"notes": ["The free electrons' plasma energy is 4.67 eV (4.4 across c and 5.2 along c). The plasmon is given for light polarised along c, where the crystal conducts best. That polarisation's ε₁ first rises through zero at 1.11 eV, but with an ε₂ of 18 that is too damped to count as a plasmon. The lowest zero that is sharp, or has little loss, is the plasmon at 20.39 eV.", "Up to 8 eV, the mean ε₂ of the transitions between bands has a local peak of 27 at 2.7 eV. For light polarised along c, the ε₂ of the transitions between bands is already over 1 at 0.3 eV, the lowest energy that is looked at, so no onset is given. A clear window, in which it stays under 1 just above the plasmon, is looked for only where the plasmon lies under 5 eV.", "Between 0.5 and 5 eV, a small sphere of it in water absorbs with its most prominent peak at 0.79 eV, where its cross-section for each volume is 5.1 μm² per μm³ and ε is −0.27 + 12i for the polarisation that absorbs most. By 5 eV that cross-section has risen further, to 61. The sphere's plasmon needs ε₁ near −3.5 and a small ε₂.", "From 6.18 eV to 6.95 eV, ε₁ is negative for one polarisation and positive for another, and that is the widest of several such stretches. But to count as hyperbolic it has to be larger in size than ε₂ in both, and no such range is 0.05 eV wide. Within that stretch it comes nearest at 6.36 eV, where ε is 0.55 + 7.2i across c and −0.52 + 7.0i along c."]}, "run_times": {"this_property": ["r²SCAN single point with independent-particle optics (4 atoms, 16×16×16 k-mesh, 69 bands, k·p interpolation between the k-points, spin-polarised): 3.6 min on 4 vCPUs (Intel Xeon)."]}}